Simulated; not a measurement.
{"formula": "AlAsO4", "space_group": "P2_1", "property": "spin–orbit splittings at the band edges", "method": {"name": "r²SCAN with spin–orbit coupling", "program": "dft", "known_error": "In our tests on 11 semiconductors with no atom heavier than tellurium, r²SCAN's split-off energies were typically 5% under the measured ones (in Carrier and Wei, arXiv:cond-mat/0403409), while its gaps are usually too narrow, and its spin splittings have had only one test against measurement (Sakano et al., arXiv:1205.3005)."}, "notes": ["The bands, and so the gap, were made self-consistent with spin–orbit coupling, with no atom moved.", "Coordinates of k are in the reciprocal axes of the conventional cell.", "The remaining notes are on the crystal's structure and ground state.", "The gap in r²SCAN is typically 20 to 30% too narrow, by our tests."], "caution": "The crystal's structure or ground state is in some doubt; see the notes after the results.", "structure": {"cell": {"a": 5.067, "b": 8.558, "c": 5.189, "beta": 119.17}, "sites": [["Al", "2a", 0.0582, 0, 0.3286], ["As", "2a", 0.2684, 0.6266, 0.324], ["O", "2a", 0.0611, 0.5058, 0.4074], ["O", "2a", 0.1446, 0.8086, 0.296], ["O", "2a", 0.2399, 0.5693, 0.0031], ["O", "2a", 0.3674, 0.1225, 0.4177]], "relaxed_in": "r²SCAN", "starting_structure": "a calculated one from the Alexandria database"}, "values": {"r²SCAN_gap_without_the_coupling_eV": 5.04, "r²SCAN_gap_with_the_coupling_eV": 5.04, "valence_top_at": "zone-boundary point k = (0, 0, 0.5)", "conduction_bottom_at": "Γ", "valence_spin_splitting_meV": 0, "valence_spin_splitting_coefficient_α_eV_Å": "under 0.05", "conduction_spin_splitting_meV": 0, "conduction_spin_splitting_coefficient_α_eV_Å": "under 0.05"}, "ground_state": {"method": "r²SCAN", "program": "dft", "energy_above_hull_meV_per_atom": 24, "magnetic_order": "none"}, "notes_on_the_results": {"notes": ["Without the coupling, neither edge is a threefold level that lies clear of the other bands, so no split-off energy is given.", "Spins at the valence edge: the band's two branches lie within 1 meV of each other. Near the zone-boundary point k = (0, 0, 0.5) they have no splitting that is linear in k, or one with a coefficient under 0.05 eV Å. The fit gives about 0.010, which is too small to be resolved here.", "Spins at the conduction edge: the band's two branches lie within 1 meV of each other. Near Γ they have no splitting that is linear in k, or one with a coefficient under 0.05 eV Å.", "The remaining notes are on the crystal's structure and ground state.", "The crystal lies 24 meV per atom above another structure of this formula, a measured one (COD 9008401) in space group P3_221."]}, "run_times": {"this_property": ["r²SCAN+SOC single point with band energies (12 atoms, 48 k-points, with a search for the band edges over many further k-points): 44 s on 16 vCPUs (Intel Xeon)."]}}